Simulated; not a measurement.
{"formula": "Na3Ca3AlSb4", "space_group": "P6_3mc", "property": "effective masses", "method": {"name": "r²SCAN+rVV10 without spin–orbit coupling or phonons, as the bare bands' conductivity masses, averaged over each edge's carriers at 300 K", "program": "The DFT code and BoltzTraP2 26.3.1", "known_error": "In our tests against HSE06 with spin–orbit coupling, r²SCAN's mean masses were 8% off for the electrons of 12 semiconductors and 13% off for the holes of nine, which were mostly too light."}, "notes": ["A carrier's mass is the harmonic mean over directions.", "The distance to the next band is the least at one k-point, among the states within 0.1 eV of the edge.", "Spin–orbit coupling on its heavy atoms can change the masses markedly.", "The remaining notes are on the crystal's structure and ground state.", "Without spin–orbit coupling, a narrow gap in r²SCAN+rVV10 of a compound of Sb, Te, Hg or Tl can be too wide as well as too narrow."], "values": {"electron_mass_mₑ": 0.46, "electron_masses_by_direction_mₑ": {"in the ab plane": 0.41, "along c": 0.6}, "electron_density_of_states_mass_mₑ": 0.43, "effective_density_of_conduction_states_at_300_K_per_cm3": 7.1e+18, "conduction_bottom_at": "Γ", "distance_to_the_next_conduction_band_eV": 0.51, "hole_mass_mₑ": 0.34, "hole_masses_by_direction_mₑ": {"in the ab plane": 0.79, "along c": 0.16}, "hole_density_of_states_mass_mₑ": 0.43, "effective_density_of_valence_states_at_300_K_per_cm3": 7.1e+18, "valence_top_at": "Γ", "distance_to_the_next_valence_band_eV": 0.36}, "structure": {"cell": {"a": 9.974, "c": 7.578}, "sites": [["Na", "6c", 0.1409, 0.8591, 0], ["Ca", "6c", 0.4791, 0.5209, 0.3227], ["Al", "2b", "1/3", "2/3", 0.6973], ["Sb", "2b", "1/3", "2/3", 0.0556], ["Sb", "6c", 0.1874, 0.8126, 0.5913]], "relaxed_in": "r²SCAN+rVV10", "starting_structure": "a measured one from the Crystallography Open Database"}, "ground_state": {"method": "r²SCAN+rVV10", "program": "dft", "energy_above_hull_meV_per_atom": 0, "magnetic_order": "none"}, "run_times": {"this_property": ["r²SCAN+rVV10 single point with band energies, 6 runs (22 atoms, 4×4×4 k-mesh): from 24 s (bands at 20 k-points) to 96 s (bands at 320 k-points) on 16 vCPUs (AMD EPYC), summing to 5.8 min.", "BoltzTraP2, band interpolation and Boltzmann transport (22 atoms, 4 bands, 175 irreducible k-points): 7 s on 4 vCPUs (AMD EPYC).", "Together these used 92 vCPU-minutes."]}}